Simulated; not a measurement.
{"formula": "CsRhMo2O8", "space_group": "C2/m", "property": "spin–orbit splittings at the band edges", "method": {"name": "r²SCAN with spin–orbit coupling", "program": "dft", "known_error": "In our tests on 11 semiconductors with no atom heavier than tellurium, r²SCAN's split-off energies were typically 5% under the measured ones (in Carrier and Wei, arXiv:cond-mat/0403409), while its gaps are usually too narrow, and its spin splittings have had only one test against measurement (Sakano et al., arXiv:1205.3005)."}, "notes": ["The bands, and so the gap, were made self-consistent with spin–orbit coupling, with no atom moved.", "The crystal has an inversion, which with time reversal keeps every level twofold, so no band's spins are split.", "Coordinates of k are in the reciprocal axes of the conventional cell.", "The remaining notes are on the crystal's structure and ground state.", "In our tests on compounds of Rh, Ir, Pd, Pt or Au with oxygen or a halogen, the gap in r²SCAN was typically 30 to 50% narrower than HSE06's, which may itself be too wide."], "values": {"r²SCAN_gap_without_the_coupling_eV": 1.67, "r²SCAN_gap_with_the_coupling_eV": 1.66, "valence_top_at": "zone-boundary point k = (0.5, 0.5, −0.5)", "conduction_bottom_at": "near k = (0.5, 0, 0.17)", "valence_spin_splitting_meV": 0, "valence_spin_splitting_coefficient_α_eV_Å": 0, "conduction_spin_splitting_meV": 0, "conduction_spin_splitting_coefficient_α_eV_Å": 0}, "structure": {"cell": {"a": 9.033, "b": 5.759, "c": 8.523, "beta": 95.17}, "sites": [["Cs", "2a", 0, 0, 0], ["Rh", "2c", 0, 0, 0.5], ["Mo", "4i", 0.3737, 0, 0.6845], ["O", "4i", 0.2187, 0, 0.5422], ["O", "4i", 0.3229, 0, 0.8748], ["O", "8j", 0.0139, 0.2458, 0.3353]], "relaxed_in": "r²SCAN", "starting_structure": "a guess, made by putting other elements into another crystal's structure, and relaxing or resizing it with learned potentials"}, "ground_state": {"method": "r²SCAN", "program": "dft", "energy_above_hull_meV_per_atom": 0, "magnetic_order": "none"}, "notes_on_the_results": {"notes": ["Without the coupling, neither edge is a threefold level that lies clear of the other bands, so no split-off energy is given."]}, "run_times": {"this_property": ["r²SCAN+SOC single point with band energies (12 atoms, 48 k-points, with a search for the band edges over many further k-points): 15 s on 16 vCPUs (Intel Xeon)."]}}